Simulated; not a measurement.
{"formula": "AlNS2Cl4", "space_group": "Pnma", "property": "band gap", "method": {"name": "HSE06, without phonons or spin–orbit coupling, but for the values that name the coupling", "program": "dft", "known_error": ""}, "notes": ["HSE06's band edges were sought on its k-mesh, at points where the ground state's bands lie at or near their edges, and where its own levels pointed to a narrower gap. So a place that symmetry doesn't fix is usually taken from those bands, and is only rough.", "Coordinates of k are in the reciprocal axes of the conventional cell."], "values": {"band_gap_eV": 3.02, "gap_type": "indirect, but nearly direct", "valence_top_at": "near k = (0.33, 0, 0)", "conduction_bottom_at": "zone-boundary point k = (0, 0.5, 0.5)", "least_direct_gap_eV": 3.05, "least_direct_gap_at": "near k = (0.12, 0, 0)", "band_gap_with_spin_orbit_eV": 3.01}, "structure": {"cell": {"a": 10.635, "b": 7.108, "c": 10.781}, "sites": [["Al", "4c", 0.1059, 0.25, 0.2157], ["N", "4c", 0.15, 0.25, 0.716], ["S", "4c", 0.1178, 0.25, 0.8507], ["S", "4c", 0.1788, 0.25, 0.5803], ["Cl", "4c", 0.2714, 0.25, 0.1014], ["Cl", "4c", 0.4458, 0.25, 0.4077], ["Cl", "8d", 0.1047, 0.007, 0.3327]], "relaxed_in": "r²SCAN+rVV10", "starting_structure": "a measured one from the Crystallography Open Database"}, "ground_state": {"method": "r²SCAN+rVV10", "program": "dft", "energy_above_hull_meV_per_atom": 123, "band_gap_eV": 2.3, "magnetic_order": "none"}, "notes_on_the_results": {"notes": ["The gap with spin–orbit coupling is HSE06's, less the 0.01 eV that the coupling takes from the gap in r²SCAN on this structure.", "The remaining notes are on the crystal's structure and ground state.", "Its volume ends 7% smaller than in the measured structure from which it began. The calculation leaves out thermal and zero-point expansion."]}, "run_times": {"this_property": ["HSE06 single point with band energies (32 atoms, 12 k-points, bands at 9 k-points): 38 s on 32 vCPUs (Intel Xeon).", "r²SCAN single point (32 atoms, 16 k-points): 28 s on 4 vCPUs (Intel Xeon).", "r²SCAN single point (32 atoms, 54 k-points): 11 s on 16 vCPUs (AMD EPYC).", "r²SCAN single point with band energies, 3 runs (32 atoms, 16 k-points): from 12 s (bands at 7 k-points) to 40 s (bands at 49 k-points) on 16 vCPUs (Intel Xeon), summing to 76 s.", "r²SCAN+SOC single point with band energies (32 atoms, 16 k-points, with a search for the band edges over many further k-points): 30 s on 16 vCPUs (Intel Xeon).", "Together these used 53 vCPU-minutes.", "Of these, the runs added for a study of the band edges with spin–orbit coupling (methods run: r²SCAN, r²SCAN+SOC) used 33 vCPU-minutes.", "A calculation may also rest on runs that weren't added for it."]}}